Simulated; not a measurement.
{"formula": "Cs2AuCl5", "space_group": "I4mm", "property": "band gap", "method": {"name": "HSE06, without phonons or spin–orbit coupling, but for the values that name the coupling", "program": "dft", "known_error": "In our one test on a compound with trivalent Cu, Ag or Au, the mixed-valent AgO, HSE06's gap was a few tenths of an eV narrower than the measured one, though it often overstates other metals' gaps between d levels."}, "notes": ["HSE06's band edges were sought on its k-mesh, at points where the ground state's bands lie at or near their edges, and where its own levels pointed to a narrower gap. So a place that symmetry doesn't fix is usually taken from those bands, and is only rough.", "The change that spin–orbit coupling makes to the gap is from HSE06 made self-consistent with it.", "Coordinates of k are in the reciprocal axes of the conventional cell."], "structure": {"cell": {"a": 7.099, "c": 10.301}, "sites": [["Cs", "4b", 0, 0.5, 0], ["Au", "2a", 0, 0, 0.241], ["Cl", "2a", 0, 0, 0.9583], ["Cl", "8c", 0.2309, 0.2309, 0.2541]], "relaxed_in": "r²SCAN+rVV10", "starting_structure": "a calculated one from the Alexandria database"}, "values": {"band_gap_eV": 1.71, "gap_type": "indirect", "valence_top_at": "Γ", "conduction_bottom_at": "zone-boundary point k = (0.5, 0.5, 0.5)", "least_direct_gap_eV": 2.06, "least_direct_gap_at": "near k = (0.27, 0.2, 0)", "band_gap_with_spin_orbit_eV": 1.75, "least_direct_gap_with_spin_orbit_eV": 2.08}, "ground_state": {"method": "r²SCAN+rVV10", "program": "dft", "energy_above_hull_meV_per_atom": 24, "band_gap_eV": 1.01, "band_gap_with_spin_orbit_eV": 1.02, "magnetic_order": "none"}, "notes_on_the_results": {"notes": ["In hindsight, the test on AgO probably shows no error of HSE06's."]}, "run_times": {"this_property": ["HSE06 single point with band energies, 2 runs (8 atoms): 15 s (16 k-points, bands at 2 k-points) and 40 s (75 k-points, bands at 5 k-points) on 16 vCPUs (Intel Xeon).", "HSE06+SOC single point with band energies (8 atoms, 16 k-points, bands at 2 k-points): 57 s on 16 vCPUs (AMD EPYC).", "Together these used 30 vCPU-minutes."]}}